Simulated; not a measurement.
{"formula": "TlH2Br3", "space_group": "C2/c", "property": "point defect", "of": {"defect": "Br vacancy", "site_is_one_of": [["Br", "4e", 0, 0.7805, 0.25], ["Br", "8f", 0.2156, 0.4751, 0.2543]]}, "method": {"name": "r²SCAN+rVV10 supercell at one k-point, searched from several starting structures in PBEsol, corrected for its size, and set against HSE06's band edges", "program": "VASP 6.6.1, with our DFT code for the band edges and the permittivity, and pydefect 0.10.1 for the correction", "known_error": "Seven anion vacancies' levels were 0.6 eV from measured ones on average; formation energies were 0.5 eV off for Schottky and Frenkel pairs, nearly all in halides, and a like calculation of neutral oxygen vacancies was 0.8 eV off."}, "notes": ["Charges from +1 to −3 were calculated, in a supercell of 48 atoms whose images lie 11.1 Å apart. There, at one mean-value k-point, away from Γ, VASP relaxed 13 defect structures with PBEsol, and then, with r²SCAN+rVV10, the best at each charge that the defect held. A relaxation stops, often at its first step in the second functional, once it is predicted to gain under 4 meV more in the first or 8 meV in the second, and that gain is counted. One that runs out of steps may have up to 50 meV left. The size correction (after Kumagai and Oba) uses a static permittivity taken as 16 to 27 by axis. In our DFT code's perturbation theory with r²SCAN a polar vibration is imaginary, at 24i cm⁻¹, so the crystal has no static permittivity of its own, and that vibration is taken as real and very soft.", "Only the nearest neighbours are listed, so longer bonds may be left out.", "The remaining notes are on the crystal's structure and ground state.", "Without spin–orbit coupling, the gap in r²SCAN+rVV10 of a halide of Tl or Pb is typically about 10% too narrow.", "With spin–orbit coupling a gap in r²SCAN+rVV10 is usually too narrow, so it needn't be nearer the real one than the gap without."], "caution": "Some of these results are doubtful; see the notes after them.", "values": {"stable_charges": null, "transition_levels": null, "formation_energy_with_fermi_level_at_valence_band_top_eV": null, "formation_energy_with_fermi_level_in_mid_gap_eV": null}, "structure": {"cell": {"a": 11.077, "b": 8.351, "c": 7.578, "beta": 123.63}, "sites": [["Tl", "4e", 0, 0.1667, 0.25], ["H", "8f", 0.1296, 0.3901, 0.7732], ["Br", "4e", 0, 0.7805, 0.25], ["Br", "8f", 0.2156, 0.4751, 0.2543]], "relaxed_in": "r²SCAN+rVV10", "starting_structure": "a calculated one from the Alexandria database"}, "ground_state": {"method": "r²SCAN+rVV10", "program": "our DFT code", "energy_above_hull_meV_per_atom": 21, "magnetic_order": "none"}, "notes_on_the_results": {"notes": ["By its imaginary polar vibration the perfect crystal would distort at 0 K, and these numbers are for the undistorted form.", "The band edges are HSE06's, by our DFT code, 4.7 eV apart. Aligned by the mean electrostatic potential, HSE06's valence-band top lies 0.41 eV below r²SCAN+rVV10's, and its conduction-band bottom 0.23 eV above r²SCAN+rVV10's, whose gap is 4.05 eV with the supercell's settings. These values leave out spin–orbit coupling, which narrows the ground state's gap by 0.37 eV. Unless it is said below, a deep level stays put while those edges move, so its depth changes by that edge's shift.", "The defect's levels aren't settled, since at a charge of 0, −2 and −3 the whole cell rearranged. Started from the same rearrangement, the perfect supercell gains nothing that matters in PBEsol, so the rearrangement is the defect's own, and reaches too far for this cell.", "The study goes on without counting those runs of the defect, so none of the numbers below is settled. That leaves no calculated state at a charge of −2 and −3, though one there may be stable. It may lie far lower, so any formation energy below may be far too high, and any charge beyond those that were calculated is a guess. As the Fermi level rises through the gap, the defect's charge goes from +1 to −1. (+1/−1) lies 1.93 eV above the valence-band top and 2.77 eV below the conduction-band bottom. It takes more than one electron at once (negative U), and there the charge 0 lies 0.37 eV higher with its hole self-trapped (and its self-interaction taken out). A missing state could only deepen the donor level.", "At a charge of +1, one H atom nearby moves 1.4 Å away from the site, and then has 1 Br at 1.48 Å, while one other H atom moves 1.2 Å. At a charge of −1, one H atom nearby moves 1.9 Å, into the empty site, and then has 1 H at 0.76 Å, while one other H atom moves 1.8 Å towards the site.", "Formation energy, not settled: 0.09 eV with the Fermi level in mid-gap (−1.42 eV at the valence-band top and −2.26 eV at the conduction-band bottom), with a chemical potential, counted from the element at 0 K, of −0.53 eV for Br, in equilibrium with solid HBr from the Materials Project. By these energies the crystal can't form from Br₂ and H₂ at 1000 K and 1 bar (−1.08 eV for Br and −0.71 eV for H), so, of the growths that its competing phases allow, the one that needs the least of those gases is taken, whether or not it is the best. Under the conditions that favour it least, it costs 0.28 eV more. Where the energy is below zero, the defect would form until it had moved the Fermi level. These energies put the crystal 21 meV per atom above its competing phases of other formulas, which is within the functional's error, so it is taken as level with them, which narrows the chemical potentials' range or fixes them.", "At a charge of 0 the defect can capture an electron from the conduction-band bottom, which frees 3.14 eV. Its luminescence isn't settled, since its levels aren't, so these numbers are only for information. The atoms then move, by 19.5 amu^½ Å in mass-weighted distance, and give 1.27 eV to phonons, so the emission peaks at 1.87 eV. Of that relaxation, 0.34 eV is the correction for the cell's size, mostly for the ions' polarisation beyond it. The motion and its forces are only those within the cell. By the forces that set off that motion, the phonons' mean energy is 49 meV, and so the Huang–Rhys factor is 26. That makes the band 0.59 eV wide at half its height in the cold, and 0.68 eV at 300 K. The two states' parabolas cross 0.69 eV up, which is the classical barrier to capture without light. Any error in HSE06's gap passes into these energies. This capture is at the level (0/−1), 1.56 eV above the valence-band top and 3.14 eV below the conduction-band bottom. That isn't among the levels above, since the state at a charge of 0 misses being stable by 0.37 eV where it comes nearest. In that state the hole traps itself. 66% of its orbital is on one Br, with 26% on another Br nearby. The first Br's 2 bonds to Tl, of 3.05 to 3.13 Å, lengthen by between 0.27 and 0.93 Å. The Br moves 0.62 Å relative to those neighbours.", "At a charge of 0, −1, −2 and −3 at least one starting structure didn't settle, or rearranged the whole cell, and is left out. It didn't settle on every site, so a lower one may have been missed.", "These further numbers aren't settled. States at a charge of 0, −2 and −3 aren't counted, since the whole cell rearranged. If they are counted, then by r²SCAN+rVV10's own states, at +1, 0, −1, −2 and −3, without the trapped one, (−1/−2) lies 0.38 eV below the conduction-band bottom, (−2/−3) lies 0.24 eV below the conduction-band bottom and the uncounted state at a charge of 0 misses being stable by 0.78 eV. In PBEsol the perfect supercell rearranges too, and falls by 0.43 eV, so a rearranged cell's energy may include a gain that isn't the defect's.", "The test by which the rearrangement is called the defect's own counts from a perfect supercell that had already rearranged with no defect. By PBEsol, that cell's atoms had moved by 0.34 Å in the root mean square, and it had fallen by 0.43 eV (9 meV per atom). So at the search's rough settings the crystal itself isn't stable, and the rearrangement may not be the defect's own.", "The remaining notes are on the crystal's structure and ground state.", "The crystal's relaxation moved far from the starting structure."]}, "run_times": {"this_property": ["Our DFT code, r²SCAN single point, 2 runs (12 atoms): 4 s (36 k-points) and 10 s (144 k-points) on 4 vCPUs (AMD EPYC).", "Our DFT code, r²SCAN single point with band energies (12 atoms, 36 k-points, bands at 75 k-points): 5 s on 16 vCPUs (AMD EPYC).", "Our DFT code, r²SCAN single point with band energies, 2 runs (12 atoms): 6 s (36 k-points, bands at 17 k-points) and 7 s (75 k-points, bands at 4 k-points) on 4 vCPUs (AMD EPYC).", "Our DFT code, HSE06 single point with band energies (12 atoms, 18 k-points, bands at 3 k-points): 39 s on 16 vCPUs (Intel Xeon).", "Our DFT code, r²SCAN DFPT Γ-point phonons, permittivity and Born charges with their ground state (12 atoms, 36 k-points, further k-points of its own for the field's response): 41 s on 16 vCPUs (Intel Xeon).", "pydefect, finite-size charge corrections, 24 runs: 2 to 4 s each on 4 vCPUs, summing to 65 s.", "Its runs, timed or not, include those on the perfect crystal, and any on an element, but not those behind its hull of competing phases."]}}